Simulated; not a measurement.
{"material": "amorphous SiO₂/largely crystalline HfO₂ with an oxide layer of 75% Sr and 25% Zr", "family": "dipole layers between amorphous silica and largely crystalline hafnia", "design": {"dopant": "Sr", "codopant": "Zr", "share": 25}, "added_cations_1e14_per_cm2": {"Sr": 5.44, "Zr": 1.81}, "method": "Learned potentials made this structure. NEP89 quenched the two films, and PET-MAD relaxed them, and then, with every mass set to 25 u, melted the middle of the stack at 5000 K, held it at 3200 K for 4.5 ps, cooled it to 1400 K in 9 ps and then to 100 K, and relaxed it. r²SCAN at 500 eV (PAW, Γ point, dipole correction) then relaxed it for up to 12 steps, towards 0.12 eV/Å. Atoms tagged 0 stayed where the potentials put them, and those tagged 2 moved as one body. The undoped stacks' and crystalline oxides' values were calculated beforehand in the DFT code, with the same PAW files. A threshold shift is the vacuum step of a blank, which is the same stack with a layer of HfO₂, less this stack's.", "check_against_measurements": "This method missed its check: for six elements, differences between mean shifts were 0.32 V off, where 0.25 was allowed and predicting no change gives 0.44. That supports a large change's direction, and not its size. The other quantities are unchecked. Measured with Sr alone, in other stacks: the most negative of five caps of unknown dose (Kirsch et al., Applied Physics Letters, 2008), whose shifts were 0.25 to 0.6 V in size (Sivasubramani et al., VLSI Symposium 2007). No measured shift was compared for Zr.", "limits": "There is no silicon channel, gate metal or fixed charge, and the layer was put at the interface by hand. The potentials have no explicit long-range electrostatics. PET-MAD's energies favour large dipoles more than r²SCAN's do, so it probably exaggerates differences between layers. The slab's free faces can set its gap. The melt's height is fixed by an assumed volume for each oxide, which the added thickness mostly repeats.", "note": "This is one small glass. Its step scatters from glass to glass by 0.6 to 1.2 V, depending on the layer, so only the mean of many is a prediction. A state's shares are as the DFT code divides it among the atoms, and another division would give other shares.", "zero_of_the_shifts": "The blank only adds HfO₂ to HfO₂, which should shift nothing, yet its vacuum step lies 0.26 ± 0.05 V from that of the stack with no layer, for an unknown cause. So the zero of these shifts is unsure by about that much, and those from the blank were mostly more negative than the measured ones.", "threshold_shift_of_all_cells_V": {"mean": -1.057, "standard_error": 0.075, "cells": 128, "mean_from_the_stack_with_no_layer": -0.793}, "r2SCAN": {"vacuum_step_hafnia_less_silica_eV": 0.367, "slab_gap_eV": 3.712, "highest_filled_state_shares": {"O": 0.95, "Si": 0.0, "Hf": 0.05, "Sr": 0.0, "Zr": 0.0}, "lowest_empty_state_shares": {"O": 0.7, "Si": 0.26, "Hf": 0.0, "Sr": 0.03, "Zr": 0.0}, "threshold_shift_V": -1.469, "largest_force_left_eV_per_angstrom": 0.894, "dopants": {"Sr": {"effective_coordination_number": 5.0, "oxygen_bond_angstrom": 2.527, "share_of_its_oxygens_on_Si": 0.42, "share_of_its_oxygens_on_Hf": 0.65}, "Zr": {"effective_coordination_number": 4.99, "oxygen_bond_angstrom": 2.112, "share_of_its_oxygens_on_Si": 0.17, "share_of_its_oxygens_on_Hf": 0.92}}, "Si_O_Si_bridges": 44, "oxygens_on_one_Si": 8, "O_O_bonds": 0}, "structure_from_the_learned_potentials": {"cell_angstrom": [10.5, 10.5, 29.0], "elements": "O Si O Si O O Si Si O Si O Si O O O O Si O O O O Si Si O O O Si O O O O O Si O O O O Si O O O O Si O O Si Si Si O O O Si O O Si O O O O O O Si Si O O O O O Si Si Si Si O O O O O Hf O Hf O Hf O O O O Hf O O O Hf O O O Hf Hf O O O O O Hf O O O Hf O O O O O Hf Hf Hf Hf Hf Hf O O Hf O O O O Hf Hf O Hf O O Hf O Hf O O O O Hf Hf Hf O O O O Sr Sr Sr O O O Sr O O O Sr O O O Zr Zr Sr O", "tags": "110001111000001110101000011001101010100010010100000011001001111111111100121211121111221212211211111221221222122112122122212212122222111122121211111111111111111111", "positions_angstrom": [[2.288, 9.634, 13.342], [6.326, 2.587, 11.092], [5.775, 4.204, 5.46], [0.482, 7.724, 6.103], [7.397, 4.171, 7.47], [3.105, 4.064, 9.927], [5.733, 10.131, 11.004], [2.101, 5.336, 13.2], [3.43, 5.368, 12.214], [7.151, 4.893, 6.023], [1.87, 5.605, 8.339], [2.647, 4.184, 8.349], [4.549, 8.046, 6.361], [10.038, 4.964, 7.335], [6.804, 2.627, 9.561], [9.911, 3.757, 11.235], [5.799, 6.939, 9.798], [0.224, 9.252, 5.559], [7.253, 7.713, 9.787], [6.677, 8.81, 7.474], [4.908, 3.291, 11.505], [1.114, 0.074, 6.012], [10.056, 5.0, 5.704], [2.691, 8.866, 8.264], [0.391, 0.531, 7.38], [2.226, 6.418, 14.334], [4.193, 4.668, 10.996], [0.072, 7.45, 7.679], [1.223, 1.496, 5.23], [10.205, 5.972, 9.832], [5.979, 1.121, 11.682], [8.544, 4.627, 5.199], [3.354, 8.946, 9.774], [0.797, 4.043, 5.223], [5.518, 5.577, 10.646], [3.434, 2.932, 5.514], [6.832, 10.178, 9.78], [5.918, 7.465, 6.992], [4.088, 4.281, 7.614], [10.306, 6.548, 5.221], [1.953, 3.777, 13.746], [8.363, 1.619, 7.565], [0.286, 5.98, 8.359], [0.855, 5.701, 12.214], [2.669, 10.062, 6.065], [9.043, 2.987, 12.373], [9.507, 0.617, 8.187], [7.537, 9.067, 8.82], [5.611, 6.534, 8.284], [2.092, 7.518, 6.051], [8.942, 9.605, 8.292], [4.738, 3.371, 6.417], [7.445, 3.302, 12.024], [9.823, 1.025, 9.737], [7.131, 2.637, 7.954], [1.788, 3.089, 7.477], [8.994, 5.56, 20.106], [5.706, 2.26, 7.188], [6.842, 6.506, 6.055], [8.731, 6.053, 11.972], [4.47, 7.823, 10.093], [10.274, 0.612, 11.215], [1.91, 2.936, 15.224], [6.006, 5.893, 14.144], [1.896, 3.984, 16.444], [2.121, 8.724, 10.797], [5.847, 9.123, 12.214], [4.202, 10.279, 10.295], [1.483, 9.623, 11.984], [10.053, 5.403, 11.324], [1.808, 2.898, 5.839], [3.081, 8.616, 6.699], [9.24, 4.003, 16.511], [2.057, 9.051, 23.797], [0.223, 0.065, 18.045], [5.557, 9.049, 23.793], [5.614, 5.466, 20.184], [9.035, 9.375, 17.601], [7.465, 8.069, 16.845], [3.808, 2.651, 23.359], [2.053, 5.33, 20.185], [3.826, 0.837, 19.427], [7.475, 1.727, 14.888], [3.777, 5.057, 18.374], [3.81, 4.121, 21.968], [7.31, 4.12, 21.977], [5.675, 4.173, 18.537], [2.066, 6.608, 23.741], [2.07, 0.072, 20.204], [0.307, 4.124, 21.98], [7.307, 2.647, 23.364], [2.161, 7.734, 19.254], [5.469, 7.803, 19.116], [9.057, 6.607, 23.748], [3.762, 6.673, 19.664], [0.459, 1.177, 19.616], [5.466, 9.826, 15.395], [7.085, 10.311, 18.002], [0.29, 5.42, 18.189], [2.061, 3.8, 23.789], [7.311, 1.394, 21.777], [5.589, 9.045, 17.249], [3.816, 6.649, 21.783], [0.3, 1.398, 21.782], [8.885, 8.146, 19.456], [5.56, 5.238, 22.265], [0.305, 9.369, 21.983], [7.31, 6.647, 21.786], [3.938, 10.235, 17.779], [3.806, 9.369, 21.976], [9.055, 3.798, 23.797], [8.986, 4.058, 18.479], [1.892, 4.118, 18.529], [3.809, 7.9, 23.37], [9.096, 2.038, 15.905], [0.307, 7.902, 23.376], [9.057, 5.239, 22.273], [5.175, 2.227, 18.569], [5.559, 1.355, 23.729], [7.308, 7.899, 23.373], [3.806, 1.394, 21.777], [9.045, 0.443, 20.12], [7.31, 9.366, 21.979], [5.559, 6.605, 23.742], [6.625, 6.217, 16.193], [0.306, 2.651, 23.367], [5.611, 0.21, 20.191], [5.558, 10.483, 22.26], [0.31, 6.65, 21.791], [9.055, 9.05, 23.801], [2.056, 10.486, 22.266], [5.555, 3.797, 23.79], [7.321, 6.91, 19.714], [0.102, 3.124, 19.236], [7.333, 5.639, 18.122], [10.459, 7.93, 17.419], [2.056, 1.359, 23.734], [9.056, 10.487, 22.267], [7.278, 1.257, 19.479], [2.06, 5.24, 22.267], [2.397, 2.214, 18.872], [9.054, 1.356, 23.74], [8.545, 1.953, 17.838], [7.322, 3.316, 19.466], [3.391, 1.518, 12.727], [1.627, 10.268, 16.179], [4.331, 7.815, 14.001], [4.979, 7.294, 16.357], [10.32, 9.552, 11.779], [9.303, 10.337, 15.835], [0.191, 5.986, 15.879], [0.614, 1.953, 15.283], [1.406, 0.77, 11.446], [8.416, 6.25, 15.026], [7.542, 9.937, 14.177], [5.929, 4.282, 16.567], [3.176, 1.922, 15.085], [9.172, 3.693, 13.79], [0.255, 7.05, 19.362], [7.751, 5.287, 13.528], [5.402, 1.775, 16.125], [9.332, 1.4, 12.271]]}, "structure_after_r2SCAN": {"cell_angstrom": [10.5, 10.5, 29.0], "elements": "O Si O Si O O Si Si O Si O Si O O O O Si O O O O Si Si O O O Si O O O O O Si O O O O Si O O O O Si O O Si Si Si O O O Si O O Si O O O O O O Si Si O O O O O Si Si Si Si O O O O O Hf O Hf O Hf O O O O Hf O O O Hf O O O Hf Hf O O O O O Hf O O O Hf O O O O O Hf Hf Hf Hf Hf Hf O O Hf O O O O Hf Hf O Hf O O Hf O Hf O O O O Hf Hf Hf O O O O Sr Sr Sr O O O Sr O O O Sr O O O Zr Zr Sr O", "tags": "110001111000001110101000011001101010100010010100000011001001111111111100121211121111221212211211111221221222122112122122212212122222111122121211111111111111111111", "positions_angstrom": [[2.366, 9.838, 13.368], [6.339, 2.713, 11.088], [5.775, 4.204, 5.46], [0.482, 7.724, 6.103], [7.397, 4.171, 7.47], [3.115, 4.072, 9.916], [5.735, 10.263, 10.9], [2.021, 5.582, 12.985], [3.457, 5.531, 12.142], [7.151, 4.893, 6.023], [1.87, 5.605, 8.339], [2.647, 4.184, 8.349], [4.549, 8.046, 6.361], [10.038, 4.964, 7.335], [6.776, 2.674, 9.54], [9.931, 3.825, 11.023], [5.791, 6.946, 9.801], [0.224, 9.252, 5.559], [7.236, 7.738, 9.795], [6.677, 8.81, 7.474], [4.897, 3.33, 11.553], [1.114, 0.074, 6.012], [10.056, 5.0, 5.704], [2.691, 8.866, 8.264], [0.391, 0.531, 7.38], [2.072, 6.805, 13.988], [4.188, 4.688, 10.992], [0.072, 7.45, 7.679], [1.223, 1.496, 5.23], [10.006, 6.07, 9.731], [6.071, 1.205, 11.636], [8.544, 4.627, 5.199], [3.395, 9.007, 9.75], [0.797, 4.043, 5.223], [5.519, 5.571, 10.605], [3.434, 2.932, 5.514], [6.891, 10.231, 9.745], [5.918, 7.465, 6.992], [4.088, 4.281, 7.614], [10.306, 6.548, 5.221], [1.814, 4.12, 13.638], [8.363, 1.619, 7.565], [0.286, 5.98, 8.359], [0.911, 5.86, 11.843], [2.669, 10.062, 6.065], [9.077, 3.147, 12.223], [9.507, 0.617, 8.187], [7.537, 9.067, 8.82], [5.611, 6.534, 8.284], [2.092, 7.518, 6.051], [8.942, 9.605, 8.292], [4.738, 3.371, 6.417], [7.49, 3.437, 11.931], [9.862, 1.048, 9.711], [7.131, 2.637, 7.954], [1.788, 3.089, 7.477], [8.826, 6.492, 19.803], [5.706, 2.26, 7.188], [6.842, 6.506, 6.055], [8.742, 5.981, 12.078], [4.468, 7.842, 10.093], [10.331, 0.736, 11.214], [1.812, 3.5, 15.177], [6.093, 6.132, 14.03], [1.73, 4.744, 16.225], [2.227, 8.898, 10.852], [5.733, 9.295, 12.147], [4.287, 10.361, 10.078], [1.563, 9.833, 12.003], [9.99, 5.47, 11.222], [1.808, 2.898, 5.839], [3.081, 8.616, 6.699], [8.895, 4.887, 15.972], [1.866, 10.031, 23.515], [-0.068, 1.0, 17.82], [5.366, 10.029, 23.511], [5.438, 6.454, 19.915], [8.835, 10.232, 17.362], [7.292, 9.019, 16.48], [3.616, 3.632, 23.077], [1.783, 6.343, 19.872], [3.648, 1.766, 19.221], [7.341, 2.614, 14.585], [3.578, 5.988, 18.132], [3.619, 5.101, 21.686], [7.118, 5.1, 21.695], [5.475, 5.107, 18.341], [1.874, 7.588, 23.46], [1.866, 0.992, 19.911], [0.115, 5.104, 21.698], [7.115, 3.627, 23.082], [1.991, 8.673, 18.819], [5.287, 8.683, 18.71], [8.865, 7.587, 23.466], [3.563, 7.626, 19.365], [0.261, 2.134, 19.358], [5.228, 10.865, 15.09], [6.867, 11.228, 17.726], [0.06, 6.317, 17.819], [1.869, 4.78, 23.507], [7.12, 2.375, 21.496], [5.415, 9.943, 16.908], [3.624, 7.629, 21.501], [0.108, 2.378, 21.5], [8.721, 9.046, 19.168], [5.368, 6.218, 21.983], [0.113, 10.35, 21.701], [7.119, 7.628, 21.504], [3.805, 11.094, 17.606], [3.614, 10.349, 21.694], [8.864, 4.779, 23.515], [8.752, 4.975, 18.063], [1.682, 5.02, 18.25], [3.617, 8.88, 23.088], [9.005, 2.689, 15.642], [0.116, 8.883, 23.095], [8.866, 6.22, 21.991], [4.98, 3.177, 18.418], [5.367, 2.336, 23.447], [7.116, 8.88, 23.091], [3.615, 2.374, 21.495], [8.831, 1.41, 19.848], [7.118, 10.347, 21.697], [5.367, 7.585, 23.461], [6.553, 7.087, 15.907], [0.114, 3.632, 23.085], [5.439, 1.133, 19.932], [5.367, 11.463, 21.978], [0.118, 7.63, 21.509], [8.864, 10.031, 23.519], [1.864, 11.467, 21.984], [5.363, 4.777, 23.508], [7.162, 7.83, 19.446], [-0.133, 4.048, 18.859], [7.215, 6.586, 17.838], [10.318, 8.868, 17.104], [1.864, 2.34, 23.452], [8.864, 11.467, 21.985], [7.078, 2.209, 19.228], [1.869, 6.22, 21.985], [2.202, 3.157, 18.692], [8.862, 2.336, 23.458], [8.273, 2.927, 17.51], [7.174, 4.275, 19.2], [3.783, 1.334, 13.274], [1.622, 10.794, 16.378], [4.209, 7.864, 13.556], [4.904, 8.179, 15.876], [10.407, 9.695, 11.827], [9.03, 11.135, 15.573], [0.141, 6.947, 15.538], [0.572, 2.495, 15.406], [1.454, 0.947, 11.45], [8.335, 7.197, 14.761], [7.362, 10.557, 13.996], [5.812, 5.159, 16.423], [3.134, 2.56, 15.212], [9.461, 3.866, 13.593], [0.091, 7.907, 19.079], [7.931, 5.454, 13.879], [5.435, 2.717, 16.02], [9.317, 1.533, 12.201]]}, "run_times": ["melt and quench of 2 cells with the learned potential PET-MAD, 64 runs (162 atoms): 3,407 to 6,170 s each on 4 vCPUs (AMD EPYC).", "r²SCAN relaxation, 128 runs (162 atoms): 111 to 1,262 s each on 16 vCPUs (AMD EPYC, Intel Xeon).", "HSE06 single point, 4 runs (162 atoms): 439 to 702 s each on 16 vCPUs (AMD EPYC)."]}